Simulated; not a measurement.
{"formula": "C24H24N10O2Pd", "space_group": "P-1", "property": "effective masses", "method": {"name": "r²SCAN+rVV10 without spin–orbit coupling or phonons, as the bare bands' conductivity masses, averaged over each edge's carriers at 300 K", "program": "The DFT code and BoltzTraP2 26.3.1"}, "notes": ["A carrier's mass is the harmonic mean over directions.", "The distance to the next band is the least at one k-point, among the states within 0.1 eV of the edge.", "A density-of-states mass gives the effective density of states at 300 K, and can lie under the conductivity mass where a band isn't parabolic.", "Values are capped at 50 mₑ. A heavier mass is only rough, and the interpolation's noise can make it far too light.", "Coordinates of k are in the reciprocal axes of the conventional cell."], "caution": "Some of these results are doubtful; see the notes after them.", "structure": {"cell": {"a": 7.714, "b": 8.441, "c": 9.618, "alpha": 74.18, "beta": 70.87, "gamma": 87.4}, "sites": [["Pd", "1a", 0, 0, 0], ["C", "2i", 0.1734, 0.7389, 0.4507], ["C", "2i", 0.1925, 0.9791, 0.2237], ["C", "2i", 0.2117, 0.9062, 0.377], ["C", "2i", 0.2321, 0.5761, 0.1007], ["C", "2i", 0.2455, 0.4493, 0.223], ["C", "2i", 0.245, 0.7629, 0.6575], ["C", "2i", 0.2729, 0.0029, 0.4498], ["C", "2i", 0.2855, 0.9308, 0.5938], ["C", "2i", 0.3323, 0.1752, 0.9883], ["C", "2i", 0.3688, 0.7007, 0.0321], ["C", "2i", 0.486, 0.3032, 0.9109], ["C", "2i", 0.4884, 0.4336, 0.7845], ["O", "2i", 0.2246, 0.3331, 0.6004], ["N", "2i", 0.0563, 0.9248, 0.1939], ["N", "2i", 0.1926, 0.6674, 0.5867], ["N", "2i", 0.2229, 0.1518, 0.9152], ["N", "2i", 0.3218, 0.0968, 0.1323], ["N", "2i", 0.382, 0.4447, 0.2808], ["H", "2i", 0.0301, 0.1636, 0.7186], ["H", "2i", 0.1153, 0.5777, 0.0611], ["H", "2i", 0.1287, 0.6582, 0.3972], ["H", "2i", 0.1427, 0.3486, 0.2781], ["H", "2i", 0.1987, 0.4463, 0.6094], ["H", "2i", 0.2568, 0.2188, 0.8035], ["H", "2i", 0.2568, 0.7018, 0.7687], ["H", "2i", 0.2984, 0.3516, 0.4918], ["H", "2i", 0.3107, 0.1321, 0.3925], ["H", "2i", 0.3281, 1.0027, 0.6556], ["H", "2i", 0.3658, 0.8025, 0.9359], ["H", "2i", 0.3812, 0.4421, 0.7332]], "relaxed_in": "r²SCAN+rVV10", "starting_structure": "a measured one from the Crystallography Open Database"}, "values": {"electron_mass_mₑ": 1.6, "electron_masses_by_direction_mₑ": {"at 23° from [110]": 0.99, "at 12° from [1−11]": 1.9, "at 14° from [10−1]": 3.4}, "electron_density_of_states_mass_mₑ": 1.7, "effective_density_of_conduction_states_at_300_K_per_cm3": 5.4e+19, "conduction_bottom_at": "zone-boundary point k = (0, 0.5, 0)", "distance_to_the_next_conduction_band_eV": 0.33, "hole_mass_mₑ": 45, "hole_masses_by_direction_mₑ": {"at 22° from [110]": 21, "at 17° from [1−10]": "over 50", "at 5° from the normal to the ab plane": "over 50"}, "hole_density_of_states_mass_mₑ": 16, "effective_density_of_valence_states_at_300_K_per_cm3": 1.7e+21, "valence_top_at": "zone-boundary point k = (0, 0, 0.5)", "distance_to_the_next_valence_band_eV": 0.84}, "ground_state": {"method": "r²SCAN+rVV10", "program": "dft", "energy_above_hull_meV_per_atom": 188, "magnetic_order": "none"}, "notes_on_the_results": {"notes": ["Holes, whose edge lies at the zone-boundary point k = (0, 0, 0.5): 20.7 mₑ at 22° from [110], 77 at 17° from [1−10] and 190 at 5° from the normal to the ab plane, with a harmonic mean of 45.0. Their density-of-states mass, with all bands and valleys, is 16.5 mₑ. At the edge's own wavevector, the next band lies 0.96 eV lower. Among the states within 0.1 eV of the edge, that vertical distance falls to about 0.84 eV.", "HSE06 puts the valence top at zone-boundary point k = (0.5, 0.5, 0.5), so the holes' masses may differ from these.", "The remaining notes are on the crystal's structure and ground state.", "In our tests on crystals of molecules, so narrow a gap in r²SCAN+rVV10 was typically 25 to 40% narrower than HSE06's."], "on_the_method": {"known_error": "We have no test on crystals of molecules or on bands as narrow as its holes', whose masses depend strongly on the functional, and whose real carriers often hop as small polarons."}}, "run_times": {"this_property": ["r²SCAN+rVV10 single point with band energies, 6 runs (61 atoms, 18 k-points): from 13 s (bands at 1 k-point) to 98 s (bands at 320 k-points) on 16 vCPUs (Intel Xeon), summing to 5.5 min.", "BoltzTraP2, band interpolation and Boltzmann transport (61 atoms, 3 bands, 506 irreducible k-points): 4 s on 4 vCPUs (AMD EPYC).", "Together these used 88 vCPU-minutes."]}}